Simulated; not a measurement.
{"formula": "ZnAu2SiTe4", "space_group": "I-42m", "property": "Mössbauer parameters", "of": {"nucleus": "197Au"}, "method": {"name": "r²SCAN+rVV10", "program": "dft", "known_error": "Those of linear gold(I) were 11 to 38% too small, and those of square-planar gold(III) up to 1.9 mm/s off, most of all where the measured one is near zero."}, "notes": ["Spin–orbit coupling is left out, which can move the gradients at and beside Au and Te. In our tests it moved some heavy elements' by next to nothing, and Bi's in Bi₂Se₃ by over half."], "caution": "The crystal's structure or ground state is in some doubt; see the notes after the results.", "structure": {"cell": {"a": 6.099, "c": 12.438}, "sites": [["Au", "4d", 0, 0.5, 0.25], ["Zn", "2a", 0, 0, 0], ["Si", "2b", 0, 0, 0.5], ["Te", "8i", 0.2416, 0.2416, 0.3803]], "relaxed_in": "r²SCAN+rVV10", "starting_structure": "a guess, made by putting other elements into a known structure and scaling its cell"}, "values": {"sites": {"Au": {"isomer_shift_mm_per_s": null, "quadrupole_splitting_mm_per_s": -0.51, "Vzz_1e21_V_per_m2": -4.83, "asymmetry": 0, "Vzz_axis": "along c"}}}, "ground_state": {"method": "r²SCAN+rVV10", "program": "dft", "energy_above_hull_meV_per_atom": 103, "magnetic_order": "none"}, "notes_on_the_results": {"notes": ["The parameters are for atoms at rest. Velocities are for the γ ray of 77.3 keV. The splitting has the sign of eQVzz, for the ground level's tabulated quadrupole moment Q of +547 mb (Stone, IAEA, INDC(NDS)-0833, 2021).", "At Au the isomer shift comes out as −0.34 mm/s.", "By Löwdin's projections in the DFT code, Au's d orbitals hold 9.80 electrons, and dxy + dx²−y² − (dxz + dyz)/2 − dz² is 0.00, with z along the axis of Vzz. These counts move charge from anions to cations, so they compare only between sites with like neighbours, and to about 0.03 electron. A positive imbalance makes Vzz more positive, but uneven p orbitals, which aren't counted, often outweigh it.", "The isomer shift is against a source in Pt, from the density at the nucleus by a straight line that is fitted to the measured shifts of 12 sites. It misses those by nearly a fifth of their range, so the shift isn't given as a value.", "The remaining notes are on the crystal's structure and ground state.", "The ground state's bands, in r²SCAN+rVV10, touch or overlap only slightly, and that functional can close a real gap."]}, "run_times": {"this_property": ["r²SCAN+rVV10 single point with electric field gradients (8 atoms, 2,025 k-points): 57 s on 4 vCPUs (Intel Xeon).", "r²SCAN+rVV10 single point with electric field gradients on a coarser k-mesh as a check (8 atoms, 864 k-points): 97 s on 4 vCPUs (Intel Xeon).", "r²SCAN+rVV10 single point (8 atoms, 392 k-points): 44 s on 4 vCPUs (AMD EPYC).", "Together these used 13 vCPU-minutes."]}}